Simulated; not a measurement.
{"fragment": "Ir(CH3NC(CH3)NCH2)(CO)2", "formula": "IrC6H8N2O2", "face": "Ir(111)", "about": "Part of a network of reactions for the thermal atomic layer deposition of Ir on itself. The slab was cut from the crystal at rev-vdW-DF2's lattice (a = 3.859 Å), and is 11.1 Å thick, with its lowest 67% of atoms held. In rev-vdW-DF2's tests of this slab with Cl, CO and an adatom, a finer k-mesh than the energies' moved an energy of adsorption by up to 0.02 eV (1.0%), a wider cell (where the site was the same) by 0.05 eV (2.3%), and more held layers by 0.06 eV (2.9%), where the percentages are of those energies' mean size.", "method": "Plane-wave PAW DFT. rev-vdW-DF2 made the structures and vibrations, from starts that learned potentials proposed, and r²SCAN+rVV10, optB88-vdW and RPBE are single points on those structures. optB88-vdW is close kin to rev-vdW-DF2, so their agreement shows little, and RPBE has no dispersion, so it binds large fragments too weakly. A star marks what is adsorbed. Each fragment is alone in its cell on a clean face, where a film that grows is crowded and rough. Energies are electronic, with no zero-point energy unless they say so. The slab is Ir150, with its lowest 100 atoms held, in a cell of 1.61 nm² by 30 Å, with a dipole correction. Its k-mesh is 2×2 shifted for structures and 3×3 shifted for energies, which are extrapolated from a Gaussian smearing of 0.2 eV. Each energy had a search for lower electronic states. rev-vdW-DF2's also tested for a magnet, and the other methods have spin only where it found one. Free molecules and solids were relaxed in rev-vdW-DF2 too, in cells and meshes of their own, and each method has one cutoff for them and the slab. Atoms count as bonded within 1.22 times the sum of their covalent radii plus 0.1 Å, and hollows of different stacking aren't told apart. Wavenumbers are with the slab held still, so by the reduced mass the stretch of a bond to one of its atoms is too low, by up to about half where that atom is much the lighter.", "search": "The learned potential PET-MAD relaxed 112 starts, which were made by docking it at random sites. It then tried 96 changes to the lowest. Another learned potential relaxed 144 more starts. DFT relaxed 4 of the proposed structures.", "known_errors": ["Against 9 binding energies of H, O and small molecules on Ru, Rh and Ir, derived from measurements, the mean absolute error was 0.33 eV (29% of the mean size) in rev-vdW-DF2, 0.49 (43%) in r²SCAN+rVV10, 0.33 (29%) in optB88-vdW and 0.29 (25%) in RPBE. In rev-vdW-DF2, all of them were too strong. RPBE's error is mostly that of NH₃ and two alkanes, which it binds too weakly or not at all. In rev-vdW-DF2, 7 differences between them of over 0.2 eV (0.61 on average) were 25% off, and 100% had the right sign. So rev-vdW-DF2 missed our pass mark (0.2 eV and 25%, with differences under 50% off and 85% right in sign). Trends between faces are barely tested. No measured case had a halogen, a precursor or a large ligand, or was on Mo or a compound.", "In all 26 whole reactions that were checked against tabulated enthalpies (of metal halides, carbonyls and RuO₄), all four methods put the way from the gaseous precursor to the film too far uphill, by a mean 1.6 to 1.9 eV a molecule (47% to 57% of the mean size). Their spread doesn't show this error, and how it's shared among the steps is unknown.", "A random 75 early fragments were searched again, about three times as hard and from another seed. In rev-vdW-DF2 that found a state over 0.1 eV lower (3% of a mean formation energy) in 6 of them, by at most 0.8 eV. The larger ones among them had had about 50 to 65 starts on PET-MAD, where later ones have 112."], "first_starts_that_became_something_else_on_PET-MAD": {"Ir(CO)2* + CH3NC(CH3)NCH2*": 2, "Ir(CH3NC(CH3)NCH2)(CO)* + CO*": 2}, "formation_energy_eV": {"reaction": "Ir(solid) + 6 CH4(g) + 2 NH3(g) + 2 H2O(g) → Ir(CH3NC(CH3)NCH2)(CO)2* + 13 H2(g)", "rev-vdW-DF2": 5.85, "r²SCAN+rVV10": 6.51, "optB88-vdW": 5.64, "RPBE": 9.0, "range": "3.36 eV, 50% of their mean size (0.87 eV without RPBE)", "signs": "agree"}, "in_rev-vdW-DF2": {"bonded": "Ir to 3 Ir; C to 1 Ir (×2); N to 2 Ir; N to 1 Ir", "bonds_to_the_slab_Å": {"Ir1–Ir(s)": [2.65, 2.69, 2.82], "C2–Ir(s)": [2.1], "N5–Ir(s)": [2.13, 2.13], "N11–Ir(s)": [2.06], "C18–Ir(s)": [2.0]}, "own_bonds_Å": {"C2–N5": 1.47, "Ir1–C6": 2.19, "N5–C6": 1.43, "C6–C7": 1.51, "Ir1–N11": 2.4, "C6–N11": 1.4, "N11–C12": 1.47, "Ir1–C16": 1.86, "C16–O17": 1.16, "Ir1–C18": 2.06, "C18–O19": 1.19}, "bader_charge_e": -0.45, "bader_charges_e": {"Ir1": 0.43, "C2": 0.18, "N5": -0.94, "C6": 0.63, "C7": 0.04, "N11": -0.95, "C12": 0.32, "C16": 0.93, "O17": -1.1, "C18": 0.8, "O19": -1.08}, "work_function_eV": {"clean": 5.75, "with_it": 5.05}, "d_band_centre_of_the_bonded_atoms_when_clean_eV": -2.13, "largest_move_of_a_slab_atom_Å": 0.22, "wavenumbers_cm-1": "44 53 63 80 91 114 121 144 160 183 197 227 233 263 305 318 374 392 403 414 443 455 487 504 512 543 547 624 755 778 895 992 1001 1067 1074 1102 1117 1123 1189 1270 1357 1391 1404 1411 1416 1430 1446 1770 1982 2924 2928 2933 2984 3001 3026 3034 3071", "poses_and_their_eV_above_it_on_the_structures_mesh": [["Ir to 3 Ir; C to 1 Ir (×2); N to 2 Ir; N to 1 Ir", 0.0], ["Ir to 3 Ir; C to 1 Ir (×2); N to 2 Ir", 0.16], ["Ir to 3 Ir; C to 1 Ir (×3)", 0.2], ["Ir to 2 Ir; C to 1 Ir (×2); N to 1 Ir (×2)", 0.25]], "structure_Å": "Ir1 0.00 0.00 2.23; C2 -2.43 -2.70 2.04; H3 -1.52 -2.98 2.58; H4 -3.35 -2.98 2.58; N5 -2.45 -1.27 1.68; C6 -2.13 -0.27 2.66; C7 -2.60 -0.56 4.06; H8 -3.70 -0.51 4.09; H9 -2.29 -1.57 4.35; H10 -2.19 0.15 4.79; N11 -2.16 1.03 2.13; C12 -2.35 2.16 3.03; H13 -1.86 3.05 2.60; H14 -3.42 2.38 3.13; H15 -1.92 1.98 4.03; C16 0.56 0.85 3.78; O17 0.94 1.42 4.72; C18 1.63 -1.26 2.21; O19 2.21 -1.83 3.07; Ir(s) -1.11 -1.09 0.04; Ir(s) 1.67 -1.07 0.22; Ir(s) 0.33 1.37 -0.01; Ir(s) -2.43 -3.47 0.08; Ir(s) -3.81 -1.03 0.07; Ir(s) -2.42 1.35 0.11"}, "run_times": ["a search for a fragment's poses with the learned potential PET-MAD (169 atoms): 1,546 s on 16 vCPUs (AMD EPYC).", "relaxations with a learned potential, and not DFT (169 atoms): 36 s on one shared H100.", "rev-vdW-DF2 relaxation of a slab, 5 runs (150 to 169 atoms): 177 to 1,464 s each on 16 vCPUs (AMD EPYC, Intel Xeon).", "a run of the DFT code that needed more memory, 2 runs (150 to 169 atoms): 255 to 260 s each on 16 vCPUs (AMD EPYC).", "rev-vdW-DF2 single point on a slab, with a search for lower electronic states, 2 runs (150 to 169 atoms): 962 to 968 s each on 32 vCPUs (AMD EPYC).", "r²SCAN+rVV10 single point on a slab, with a search for lower electronic states, 2 runs (150 to 169 atoms): 475 to 2,724 s each on 16 vCPUs (AMD EPYC, Intel Xeon).", "optB88-vdW single point on a slab, with a search for lower electronic states, 2 runs (150 to 169 atoms): 189 to 250 s each on 16 vCPUs (AMD EPYC).", "RPBE single point on a slab, with a search for lower electronic states, 2 runs (150 to 169 atoms): 123 to 262 s each on 16 vCPUs (AMD EPYC, Intel Xeon).", "rev-vdW-DF2 single point on a slab, with a search for lower electronic states (150 atoms): 111 s on 16 vCPUs (AMD EPYC).", "rev-vdW-DF2 force constants of an adsorbate by finite differences in the DFT code, 4 runs (169 atoms): 1,535 to 4,851 s each on 16 vCPUs (AMD EPYC, Intel Xeon)."]}